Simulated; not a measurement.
{"formula": "C16H14O6", "space_group": "P-1", "property": "orbital make-up of the electronic states", "method": {"name": "r²SCAN+rVV10, with Löwdin's projections of the states", "program": "our DFT code", "known_error": "In our tests on 61 crystals, our DFT code and VASP agreed within 0.05 eV on a centre and 1 point on a share nine times in ten, but another choice of orbitals often changes a share by 10 to 60% of itself, and typically moves a centre by 0.1 eV, or by 0.3 for an early metal's d and 0.7 for a metal's p."}, "notes": ["Our DFT code projects the states on free atoms' orbitals, made orthogonal by Löwdin's method, and our own script averages over energy, so counts and shares are approximate.", "A shell's centre is the mean energy of the middle 80% of its filled states, over all its element's atoms, and its marks are the means around their 10% and 90% points. Its count includes its share of the bonds, so a formally empty shell has one too.", "What a shell has below the lowest energy that is counted, as in the 2s bands of N, O and F, is left out, so its count can be short.", "Energies are from the valence-band top, and states are counted down to −12 eV. A shell may have gaps between its marks, so its centre is a mean and needn't be a level. Weight in a distant band can pull a mark far out, and the centre too.", "The shares of the highest filled and the lowest empty state are means over any states that are degenerate with them. Those within 0.3 eV can differ, since a flatter band nearby can outweigh that state.", "The rest of the states lies in shells that aren't named, such as most elements' outer s, or in no orbital, as between the atoms."], "caution": "The crystal's structure or ground state is in some doubt; see the notes after the results.", "structure": {"cell": {"a": 7.951, "b": 8.59, "c": 10.648, "alpha": 86.24, "beta": 79.1, "gamma": 62.42}, "sites": [["C", "2i", 0.002, 0.3176, 0.4239], ["C", "2i", 0.028, 0.1287, 0.6477], ["C", "2i", 0.0285, 0.5847, 0.6961], ["C", "2i", 0.0427, 0.0138, 0.7547], ["C", "2i", 0.1584, 0.2675, 0.4804], ["C", "2i", 0.1619, 0.77, 0.3942], ["C", "2i", 0.1772, 0.1604, 0.5892], ["C", "2i", 0.2196, 0.9376, 0.8064], ["C", "2i", 0.2366, 0.8328, 0.9154], ["C", "2i", 0.2615, 0.3484, 0.9249], ["C", "2i", 0.3576, 0.0897, 0.6426], ["C", "2i", 0.3736, 0.9745, 0.754], ["C", "2i", 0.4023, 0.7671, 0.9708], ["C", "2i", 0.4571, 0.5111, 0.3375], ["C", "2i", 0.4497, 0.1918, 0.0824], ["C", "2i", 0.463, 0.089, 0.1919], ["H", "2i", -0.0124, 0.8597, 0.9191], ["H", "2i", 0.0283, 0.6663, 0.7705], ["H", "2i", 0.0837, 0.4556, 0.2719], ["H", "2i", 0.1282, 0.3636, 0.9001], ["H", "2i", 0.169, 0.4684, 0.6799], ["H", "2i", 0.2719, 0.3005, 0.4379], ["H", "2i", 0.246, 0.8419, 0.388], ["H", "2i", 0.2474, 0.4769, 0.9469], ["H", "2i", 0.3469, 0.057, 0.2303], ["H", "2i", 0.3812, 0.2834, 0.8457], ["H", "2i", 0.4056, 0.6919, 0.0568], ["H", "2i", 0.4637, 0.4276, 0.4203], ["H", "2i", 0.4649, 0.5715, 0.7482], ["H", "2i", 0.478, 0.4052, 0.6483], ["O", "2i", 0.0941, 0.7952, 0.9697], ["O", "2i", 0.0955, 0.017, 0.1973], ["O", "2i", 0.1393, 0.7257, 0.5283], ["O", "2i", 0.2626, 0.6161, 0.3185], ["O", "2i", 0.2874, 0.2418, 0.035], ["O", "2i", 0.4823, 0.1344, 0.5989]], "relaxed_in": "r²SCAN+rVV10", "starting_structure": "a measured one from the Crystallography Open Database"}, "values": {"filled_shells": {"C 2p": {"electrons_per_atom": 2.6, "centre_eV": -5.57, "lower_mark_eV": -9.5, "upper_mark_eV": -1.6}, "H 1s": {"electrons_per_atom": 0.6, "centre_eV": -5.81, "lower_mark_eV": -9.9, "upper_mark_eV": -3.0}, "O 2p": {"electrons_per_atom": 4.4, "centre_eV": -4.53, "lower_mark_eV": -8.6, "upper_mark_eV": -1.2}}, "shares_within_0.3_eV_of_the_valence_band_top_percent": {"C 2p": 77, "O 2p": 19, "H 1s": 2, "the rest": 2}, "shares_within_0.3_eV_of_the_conduction_band_bottom_percent": {"C 2p": 66, "O 2p": 31, "H 1s": 1, "the rest": 2}, "shares_of_the_highest_filled_state_percent": {"C 2p": 77, "O 2p": 19, "H 1s": 2, "the rest": 2}, "shares_of_the_lowest_empty_state_percent": {"C 2p": 66, "O 2p": 31, "H 1s": 1, "the rest": 2}}, "ground_state": {"method": "r²SCAN+rVV10", "program": "our DFT code", "energy_above_hull_meV_per_atom": 250, "magnetic_order": "none"}, "notes_on_the_results": {"notes": ["The remaining notes are on the crystal's structure and ground state.", "Its volume ends 5% smaller than in the measured structure from which it began. The calculation leaves out thermal and zero-point expansion.", "In our tests on crystals of molecules, so narrow a gap in r²SCAN+rVV10 was typically 25 to 40% narrower than HSE06's, which may itself be too narrow."]}, "run_times": {"this_property": ["Our DFT code, r²SCAN+rVV10 single point with density of states (72 atoms, 48 k-points, 384-point k-mesh for the density of states): 7.1 min on 16 vCPUs (Intel Xeon)."]}}